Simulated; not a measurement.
{"defect": "a dangling bond on As, backed by three Ga", "passivant": "H", "place": "0.9 Å into the GaAs from interface 1, the upper (110) face of GaAs under HfO₂", "stack": "HfO₂ on GaAs(110)", "series": ["one dangling bond's passivants (at H101, a dangling bond on As, backed by three Ga) in a stack of HfO₂ on GaAs(110), by the passivant", "H on the dangling bonds in a stack of HfO₂ on GaAs(110)"], "model": "The clean cell has 217 atoms and is 11.3 × 12.0 Å in the plane. It repeats 16 Å of GaAs and 11 Å of amorphous HfO₂, with no vacuum. The cell is a periodic stack of 16 Å of GaAs(110), at its own r²SCAN lattice in the plane, and 11 Å of amorphous HfO₂, of about 9.7 g/cm³. The channel's two faces have 10 As–Hf, 10 Ga–O, 2 Ga–H and 2 As–H bonds. The film has just enough oxygen to close every shell. The learned potentials NEP89 and PET-MAD melted the film and cooled it over about 160 ps, with restraints that kept the faces' chosen bonds, the layers and a small dipole, and kept it from crystallising. It was chosen from several such quenches for a clean gap and a weak field in the channel, in r²SCAN. r²SCAN made and undid 12 defects in it, to let it settle, and relaxed its atoms and its period. A real interface has many local structures, and this is only one model. Its faces' As was allowed to bond to the film's metal but not to O, which sets a large dipole. One As atom there is threefold. In HSE06 the film's bands, and probably its defects' levels with them, lie 1.1 eV lower against the channel than on a cation-terminated (001) face, and the barrier for electrons is 1.0 eV in place of 2.1.", "method": "Plane-wave PAW DFT in our DFT code, with waves that fade out about a cutoff of 510 eV and end at 561, the one k-point (¼, ¼, ¼) and 0.01 eV of Gaussian smearing. The meta-GGA r²SCAN and the screened hybrid HSE06 each relaxed all the atoms, at a fixed lattice. The learned potential PET-MAD, which knows no charge, relaxed 10 starts of the bare defect and 13 with the passivant, and proposed their forms. Rough neutral single points, and then the relaxed states' orbitals, suggested which charges could be stable with the Fermi level between about -1.6 and 2.1 eV on HSE06's scale below. No charge past ±4 was tried, nor past ±2 in a cell that differs from the clean one only by an O atom or an added H. r²SCAN relaxed the likeliest forms, and any that were built by rule, with the charge +1, 0 or −1 when bare and 0 with the passivant. In each charge that the passivated one held, it also relaxed any new form among the lowest two that another learned potential found from those forms and 32 or more distortions. HSE06 relaxed the lowest of them, and further starts. Each charge's lowest state was then solved again with a free spin and a search for lower electronic states. A charge counts only if it stays at the defect, and its periodic images are removed by this study's own solution of Komsa and Pasquarello's model for layered dielectrics. The single points are only of the charges that HSE06 holds. So small a cell can't show a shallow level. A layer's band edges are calculated apart, in the same functional on a k-mesh, and lined up by the potential at its inner atoms. They are the bulk material's, and lack a thin layer's confinement, though a monolayer's are those of the lone sheet. A crystal's have r²SCAN's shift from spin–orbit coupling, which nothing else has, and a glass's lie in the tails of its bands. No energy has vibrations or temperature.", "known_errors": "Against 10 measured activation energies of H₂'s reaction with dangling bonds and of the H's loss, with zero-point terms, HSE06 was 0.35 eV off on average (16% of their size). That missed our marks, but beat predicting no change between like cases. The others' mean misses were: HISS 0.36 eV (17%), r²SCAN 0.39 eV (18%). At the Si and Ge of a channel, its barriers counted from H₂ in the gas were on average 0.33 eV too low (21%), and its energies to free an H atom 0.48 eV too high (18%). Some of the measured barriers count from H₂ dissolved in the oxide, which could move that first error by 0.1 eV (6%) either way. Those are all in Si, SiGe, SiC or SiO₂, and no other material's, passivant's or step's energy was checked. r²SCAN's anharmonic X–H stretches were on average 2.6% from 12 measured ones, some of them on free surfaces. That failed our check, as it did no better between like cases than predicting no change. Against 10 measured levels of dangling bonds at Si and SiC under SiO₂, HSE06 was 0.58 eV off on average (28% of the gap). That failed our check, as it did no better between like cases than predicting no change. On Si its +1/0 levels were on average 0.31 eV too low (28%), and its 0/−1 levels 0.13 eV too high (12%). On SiC those of a C adatom over a second-layer C, which may not be the measured centre, were 2.01 eV too high (62%). Against 46 measured levels of main-group defects in bulk crystals, placed in the middle of such stacks' channels, HSE06 gave a value for 43, and was 0.13 eV off on average (7% of the gap). That missed our marks, but beat predicting no change between like cases. Against 24 measured levels of transition metals placed likewise, HSE06 was 0.18 eV off on average (13% of the gap). That passed our check. Against 9 measured levels in insulators, which are less surely assigned, HSE06 gave a value for 7, and was 0.54 eV off on average (8% of the insulator's calculated gap), mostly too low. That missed our marks, but beat predicting no change between like cases. Against 36 measured valence offsets at insulators, HSE06 was 0.73 eV off on average (36% of their size), mostly too low. That missed our marks, but beat predicting no change between like cases. HSE06's isotropic hyperfine couplings were a median of 22% from 9 measured ones. That missed our marks, but beat predicting no change between like cases. This stack's HSE06 barrier for holes from GaAs into amorphous HfO₂, as a mean over its interfaces, is 0.92 eV (38%) over the median of 3 laboratories' measurements, which span 0.8 eV. This stack's HSE06 barrier for electrons from the valence edge of GaAs into amorphous HfO₂, as a mean over its interfaces, is 1.04 eV (32%) under one laboratory's measurement. A 4×4 k-mesh moved r²SCAN's formation energies of seven defects by up to 0.03 eV (about 1%) in a stack on Si that is 12 Å wide, and a Si vacancy's by 0.18 eV (about 5%) in one of 11 Å. The search for forms had one round unless the method says two, and it can miss a lower one, above all in a glass. After one round, a harder search put some charge over 0.1 eV lower in r²SCAN in 18 of 70 random defects, by 0.55 eV on average (19% of those formation energies) and up to 1.3. After two, a third round did so in 8 of 50 others, by 0.47 eV on average (23% of those formation energies) and up to 1.0. A state with fewer than two unpaired electrons had our DFT code's light search for lower electronic states, and its standard one lowered none of 180 such states. In 139 defects, VASP's r²SCAN levels on the same structures differed by 0.02 eV on average (0.8% of the first layer's HSE06 gap). In 73 cases drawn at random, a wider search from another seed found a passivated form over 0.1 eV lower in r²SCAN for 21, by up to 3.44 eV (74% of its binding energy). In 69 cases, VASP's r²SCAN binding energy on the same structures differed by 0.03 eV on average (0.5%).", "notes": ["The passivated site is the clean stack's own, which was built round this H.", "In each charge the search preferred forms in which the passivant stays as a cap on that atom. One with other bonds can be lower.", "The lone interstitial: In HSE06's charge +1 it brings the new bonds Ga46–H218 and As57–H218. In HSE06's charge −1 it brings the new bond Ga67–H218.", "Bare: None of the other charges that were tried gave HSE06 a deep level in that range. This cell can't show a shallow level.", "With the passivant: No other charge was run, as no form had an orbital at the defect that could take one in that range. This cell can't show a shallow level."], "conventions": "Edges, levels and orbitals count from each functional's own valence edge of GaAs, where that layer comes nearest to the bare defect, though a lone interstitial inside that layer counts from the edge at its own place. A built-in field makes that edge vary with depth, which moves any energy that changes the charge. A binding energy is what it takes to remove the passivant, and a reaction energy is negative where passivation gives energy off. An energy at an edge or at mid-gap has the Fermi level there in GaAs, and each defect in its lowest held charge. Atoms keep their numbers in the clean stack, added ones follow those, and z runs across the layers. Each near atom is at its periodic image nearest the defect, so a bond may cross the cell's edge. An IAO charge is an atom's charge in our DFT code's intrinsic atomic orbitals.", "band_edges_eV": {"HSE06": {"GaAs": {"valence": 0.0, "conduction": 1.25}, "amorphous HfO₂": {"valence": -3.48, "conduction": 2.07}}, "HISS": {"GaAs": {"valence": 0.0, "conduction": 1.62}, "amorphous HfO₂": {"valence": -3.94, "conduction": 2.42}}, "TASK": {"GaAs": {"valence": 0.0, "conduction": 1.56}, "amorphous HfO₂": {"valence": -3.13, "conduction": 2.19}}, "r²SCAN": {"GaAs": {"valence": 0.0, "conduction": 0.85}, "amorphous HfO₂": {"valence": -2.94, "conduction": 1.51}}, "G₀W₀ from HSE06, in the bulk crystal, on HSE06's scale, with no like correction to the defect's levels": {"known_error": "G₀W₀'s edges aren't shown to be better than the hybrids'. It has no vertex terms or vibrations, its gap of Si is 1.41 eV, or 26% over the 1.12 measured at room temperature, and a start from r²SCAN made seven crystals' gaps 6 to 15% narrower.", "GaAs": {"valence": -0.58, "conduction": 0.91}}}, "binding_energy_eV": {"against a free H atom": {"at the valence edge": {"HSE06": 2.39, "HISS": 2.59, "r²SCAN": 2.24}, "at mid-gap": {"HSE06": 1.77, "HISS": 1.78, "r²SCAN": 1.82}, "at the conduction edge": {"HSE06": 1.14, "HISS": 0.97, "r²SCAN": 1.39}}, "against interstitial H, as found at one place 6.4 Å into the GaAs": {"at the valence edge, where HSE06 gives that the charge +1": {"HSE06": 0.95, "r²SCAN": 0.91}, "at mid-gap, where HSE06 gives that the charge +1": {"HSE06": 0.95, "r²SCAN": 0.91}, "at the conduction edge, where HSE06 gives that the charge −1": {"HSE06": -0.06, "r²SCAN": 0.28}}}, "reaction_energy_at_mid-gap_eV": {"exchanging atoms with H₂ molecules": {"HSE06": 0.5, "HISS": 0.48, "r²SCAN": 0.52}}, "effect on the gap of GaAs": {"bare, it has the charge −1 across the gap, as a fixed charge or an ionised acceptor; with the passivant, it is neutral across the gap": ["HSE06", "HISS", "r²SCAN"]}, "lowest_held_charges_as_the_Fermi_level_rises_through_that_gap": {"bare": {"HSE06": ["−1"], "HISS": ["−1"], "TASK": ["−1"], "r²SCAN": ["−1"]}, "passivated": {"HSE06": ["0"], "HISS": ["0"], "r²SCAN": ["0"]}}, "charge_transition_levels_eV": {"bare": "No deep level was found.", "passivated": "No deep level was found."}, "agreement_of_the_functionals": {"spread_of_the_binding_energy_at_mid-gap": "0.05 eV, or 3% of HSE06's binding energy", "all_give_the_reaction_with_the_elements_one_sign": true, "all_give_one_effect_on_the_gap": true}, "bare_at_mid-gap_in_HSE06": [{"charge": "−1", "net_spin_moment_mu_B": 0, "atoms": [{"atom": "As93", "bonds_angstrom": {"Ga88": 2.409, "Ga82": 2.473, "Ga85": 2.475, "Hf131": 2.849}, "bond_angles_degrees": [85.1, 95.9, 101.9, 104.5, 115.5, 153.3], "iao_charge": -0.33, "iao_charge_in_the_clean_stack": -0.06}], "new_bonds_angstrom": {"As93–Hf131": 2.85}, "largest_move_of_a_host_atom_angstrom": {"within 5 Å": 0.36, "beyond": 0.18}, "included_correction_for_periodic_images_eV": 0.04}], "passivated_in_HSE06": [{"charge": "0", "net_spin_moment_mu_B": 0, "atoms": [{"atom": "As93", "bonds_angstrom": {"H101": 1.514, "Ga88": 2.44, "Ga82": 2.474, "Ga85": 2.525}, "bond_angles_degrees": [98.3, 102.8, 109.1, 109.8, 113.3, 120.9], "iao_charge": -0.06, "iao_charge_in_the_clean_stack": -0.06}, {"atom": "H101", "bonds_angstrom": {"As93": 1.514}, "iao_charge": 0.0, "iao_charge_in_the_clean_stack": 0.0}], "distances_across_the_defect_angstrom": {"As93–H101": 1.51}, "largest_move_of_a_host_atom_angstrom": {"within 5 Å": 0.0, "beyond": 0.0}, "included_correction_for_periodic_images_eV": 0.0, "near_atoms_angstrom": {"As93": [0.52, -0.03, -0.55], "H101": [-0.52, 0.03, 0.55], "Ga82": [-1.0, -0.09, -2.5], "Ga88": [1.63, -2.16, -0.12], "Ga85": [1.84, 2.13, -0.59], "O173": [-0.44, 1.45, 2.56], "Hf131": [0.89, -0.03, 2.9], "O98": [1.92, -1.63, 1.77], "O100": [-2.48, 1.76, 1.22], "O171": [-0.96, -1.06, 2.95], "As83": [-2.46, 1.82, -2.3], "Hf182": [-2.57, 0.5, 2.88], "Hf179": [-1.17, 3.25, 1.99], "O97": [3.0, 2.68, 0.69], "O102": [-3.02, -2.71, 0.86], "Ga91": [-3.8, 1.79, -0.21], "As73": [3.21, -2.16, -2.1], "As68": [0.48, -0.17, -4.41], "As77": [3.37, 1.8, -2.41]}}], "hydrogen's_vibrations_in_r²SCAN": {"charge": "0", "stretches_with_only_that_bond's_atoms_moving_per_cm": [{"bond": "As93–H101", "length_angstrom": 1.514, "with_H": {"harmonic": 2180, "anharmonic_fundamental": 2110}, "with_D": {"harmonic": 1553, "anharmonic_fundamental": 1517}}], "harmonic_modes_of_its_H_with_all_other_atoms_held_per_cm": [525, 544, 2168], "their_zero_point_energy_eV": {"H": 0.201, "D": 0.142}}, "run_times": ["r²SCAN relaxation in our DFT code, 20 runs (216 to 218 atoms): 123 to 429 s each on 16 vCPUs (AMD EPYC).", "search of the defect's forms with the learned potential PET-MAD, 4 runs (216 to 218 atoms): 133 to 339 s each on 16 vCPUs (AMD EPYC, Intel Xeon).", "r²SCAN single point with a search for lower states in our DFT code, 6 runs (216 to 218 atoms): 188 to 317 s each on 32 vCPUs (AMD EPYC, Intel Xeon).", "r²SCAN rough single points on the proposed forms in our DFT code, 8 runs (216 to 218 atoms): 114 to 288 s each on 16 vCPUs (AMD EPYC).", "r²SCAN relaxation in our DFT code, 12 runs (216 to 218 atoms): 245 to 729 s each on 32 vCPUs (AMD EPYC).", "HSE06 relaxation in our DFT code (217 atoms): 416 s on 32 vCPUs (AMD EPYC).", "HSE06 single point with a search for lower states in our DFT code (217 atoms): 73 s on one H100.", "HSE06 relaxation in our DFT code, 5 runs (216 to 218 atoms): 21 to 42 s each on one H200.", "HSE06 relaxation in our DFT code, 4 runs (216 to 218 atoms): 20 to 62 s each on one H100.", "HSE06 single point with a search for lower states in our DFT code, 5 runs (216 to 218 atoms): 65 to 75 s each on one H200.", "HISS single point with a search for lower states in our DFT code (216 atoms): 91 s on one H100.", "HISS single point with a search for lower states in our DFT code, 2 runs (217 atoms): 90 to 97 s each on one H200.", "TASK single point with a search for lower states in our DFT code (216 atoms): 201 s on 32 vCPUs (AMD EPYC).", "TASK single point with a search for lower states in our DFT code (217 atoms): 24 s on one H200.", "relaxations with a learned potential, and not DFT, 7 runs (217 to 218 atoms): 4 to 15 s each on one shared H100.", "r²SCAN displacements of hydrogen in our DFT code (217 atoms): 849 s on 16 vCPUs (AMD EPYC)."]}